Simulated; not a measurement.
{"formula": "Zr4Co3Ge", "space_group": "Pm", "property": "Bader charges", "method": {"name": "r²SCAN, with Bader's analysis of the density", "program": "our DFT code", "known_error": "In our tests on over 100 crystals, our DFT code's and VASP's mean charges of an element differed by 0.01 e in the median, and by about 0.3 e at most, in perchlorates, where our DFT code's match a calculation with all the electrons."}, "notes": ["Sites are numbered by element in the order of the structure's list, and are given only where an element's atoms differ by 0.05 e or more.", "A Bader charge is not an oxidation state: in a salt it's usually smaller, and in an alloy it also counts how the atoms share the space.", "Our own script averages the atoms' charges, and gives any maximum of the density on a bond between two like atoms of a non-metal or metalloid to those atoms.", "Electrons between the atoms, as in an electride, count as an atom's unless the density has a maximum there.", "The remaining notes are on the crystal's structure and ground state.", "r²SCAN puts the magnetic metals Cr, Fe and Co too low in energy beside many of their compounds, so one that has been made can seem unstable, most of all where that element is among its competing phases.", "r²SCAN can give a metal moments that are too large, or that the real one lacks, and can choose the wrong order."], "caution": "The crystal's structure or ground state is in some doubt; see the notes after the results.", "values": {"mean_charges_e": {"Zr": 1.38, "Co": -1.36, "Ge": -1.46}, "charges_of_unlike_sites_e": {"Co1": -1.48, "Co2": -1.18, "Co3": -1.42}, "mean_basin_volumes_Å3": {"Zr": 14.9, "Co": 18.5, "Ge": 21.9}}, "structure": {"cell": {"a": 5.374, "b": 4.069, "c": 6.271, "beta": 91.02}, "sites": [["Zr", "1a", 0, 0, 0], ["Zr", "1a", 0.2442, 0, 0.4642], ["Zr", "1b", 0.5015, 0.5, 0.8335], ["Zr", "1b", 0.7097, 0.5, 0.3219], ["Co", "1a", 0.5205, 0, 0.098], ["Co", "1a", 0.7243, 0, 0.6154], ["Co", "1b", 0.212, 0.5, 0.1992], ["Ge", "1b", 0.0058, 0.5, 0.6956]], "relaxed_in": "r²SCAN", "starting_structure": "a calculated one from the Open Quantum Materials Database"}, "ground_state": {"method": "r²SCAN", "program": "our DFT code", "energy_above_hull_meV_per_atom": 122, "magnetic_order": "ferrimagnetic", "kind_of_order_is_decided_in_this_method": false}, "notes_on_the_results": {"notes": ["The remaining notes are on the crystal's structure and ground state.", "The magnetic order is undecided, since the lowest states are too close to rank with confidence."]}, "run_times": {"this_property": ["Our DFT code, r²SCAN single point with Bader charges (8 atoms, 648 k-points, spin-polarised): 2.5 min on 16 vCPUs (AMD EPYC)."]}}